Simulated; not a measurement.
{"formula": "SrYF5", "space_group": "C2/c", "property": "point defect", "of": {"defect": "Hf on Y's site"}, "method": {"name": "HSE06 supercell at one k-point, with the atoms held where r²SCAN left them after a search in PBEsol, and corrected for its size", "program": "VASP 6.6.1, with our DFT code for the band gap and the permittivities, and pydefect 0.10.1 for the correction"}, "notes": ["Charges from +1 to −1 were calculated, in a supercell of 56 atoms whose images lie 9.8 Å apart. There, at one mean-value k-point, away from Γ, VASP relaxed eleven defect structures with PBEsol, and then, with r²SCAN, the best at each charge that the defect held. A relaxation stops, often at its first step in the second functional, once it is predicted to gain under 4 meV more in the first or 8 meV in the second, and that gain is counted. One that runs out of steps may have up to 50 meV left. The size correction (after Kumagai and Oba) uses a static permittivity of 8 to 32 by axis.", "Where Hf has a partly filled d or f shell, its levels are less sure, since its structures and spins come from semilocal functionals, and a hybrid too can misplace such a shell.", "Each charge's spin was chosen at a k-point that splits degenerate levels, and in PBEsol unless another came close there, so a higher one may be the true one. Only the nearest neighbours are listed, so longer bonds may be left out.", "Spin–orbit coupling is left out, though it is strong in the 5d shell of Hf, so any level or spin that involves that shell is less sure.", "The remaining notes are on the crystal's structure and ground state.", "The gap of a halide in r²SCAN is typically 25 to 35% too narrow, by our tests."], "caution": "Some of these results are doubtful; see the notes after them.", "values": {"host_band_gap_eV": 9.48, "stable_charges": [1, 0, -1], "transition_levels": [{"charges": "+1/0", "above_valence_band_eV": 7.88, "below_conduction_band_eV": 1.6}, {"charges": "0/-1", "above_valence_band_eV": 9.25, "below_conduction_band_eV": 0.24}]}, "structure": {"cell": {"a": 4.289, "b": 15.66, "c": 5.673, "beta": 93.2}, "sites": [["Sr", "4e", 0, 0.1766, 0.25], ["Y", "4e", 0, 0.4239, 0.25], ["F", "4e", 0, 0.8757, 0.25], ["F", "8f", 0.0081, 0.3106, 0.0007], ["F", "8f", 0.2354, 0.4617, 0.6028]], "relaxed_in": "r²SCAN", "starting_structure": "a calculated one, made by putting other elements into a structure from the Materials Project or the Crystallography Open Database and relaxing it with the learned potential PET-OMat"}, "ground_state": {"method": "r²SCAN", "program": "our DFT code", "energy_above_hull_meV_per_atom": 16, "magnetic_order": "none"}, "notes_on_the_results": {"notes": ["VASP then ran HSE06 on three of the defect's structures and on the perfect cell, with the atoms held. Those are the states that were stable in r²SCAN or might become so, with any other spin that lay lowest in PBEsol but that neither of the two could hold, and the hybrid hasn't tested any other charge. The valence-band top is the perfect cell's highest level, moved by r²SCAN's step from its k-point to the true top, and the gap of 9.5 eV is HSE06's by our DFT code.", "As the Fermi level rises through the gap, the defect's charge goes from +1 to 0, then −1. (+1/0) lies 7.88 eV above the valence-band top and 1.60 eV below the conduction-band bottom. (0/−1) lies 9.25 eV above the valence-band top and 0.24 eV below the conduction-band bottom.", "Counting from the valence-band top, the study from r²SCAN's energies, in the same gap, has (+1/0) at 7.83 eV; (0/−1) at 9.12 eV.", "At a charge of +1, it has 8 F at 2.08 to 2.11 Å, where Y had 8 F at 2.24 to 2.27 Å. At a charge of 0, with one unpaired electron and 91% of the atoms' spin on one Hf, it has 8 F at 2.17 to 2.21 Å, where Y had 8 F at 2.24 to 2.27 Å. At a charge of −1, it has 8 F at 2.16 to 2.29 Å, where Y had 8 F at 2.24 to 2.27 Å.", "In the study in r²SCAN, the last electron at a charge of −1 is bound hardly more deeply, if at all, than one that traps itself in the perfect crystal, which gains 1.15 eV with its self-interaction avoided. So it may belong or pass to the host, and that charge may not be stable. HSE06 often makes so wide a gap too narrow, by a few tenths of an eV or, in the widest, by over 2 eV, so levels may lie further from one edge or both than is given, and one just inside the true gap may be missed."], "on_the_method": {"known_error": "Twenty donors' levels were 0.13 eV from measured ones on average, but the eight deeper than 0.1 eV were 0.3 off and the worst 1.2."}}, "run_times": {"this_property": ["Our DFT code, r²SCAN single point (14 atoms, 48 k-points): 7 s on 4 vCPUs (AMD EPYC).", "Our DFT code, HSE06 single point with band energies (14 atoms, 36 k-points, bands at 3 k-points): 39 s on 16 vCPUs (AMD EPYC).", "Our DFT code, r²SCAN single point with band energies (14 atoms, 108 k-points, bands at 4 k-points): 11 s on 4 vCPUs (AMD EPYC).", "Our DFT code, r²SCAN DFPT Γ-point phonons, permittivity and Born charges with their ground state (14 atoms, 48 k-points, further k-points of its own for the field's response): 29 s on 16 vCPUs (AMD EPYC).", "pydefect, finite-size charge corrections, 12 runs: 2 to 3 s each on 4 vCPUs, summing to 26 s.", "Its runs, timed or not, include those on the perfect crystal, and the semilocal search for the defect's structures."]}}